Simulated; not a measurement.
{"formula": "AgZn2BO4", "space_group": "I-42m", "property": "effective masses", "method": {"name": "r²SCAN without spin–orbit coupling or phonons, as the bare bands' conductivity masses, averaged over each edge's carriers at 300 K", "program": "The DFT code and BoltzTraP2 26.3.1"}, "notes": ["A carrier's mass is the harmonic mean over directions.", "The distance to the next band is the least at one k-point, among the states within 0.1 eV of the edge.", "Coordinates of k are in the reciprocal axes of the conventional cell.", "The remaining notes are on the crystal's structure and ground state.", "r²SCAN puts Cu's and Ag's filled d levels too high, so such a compound's gap is typically 0.8 to 1.5 eV too narrow, and can close."], "caution": "Some of these results are doubtful; see the notes after them.", "structure": {"cell": {"a": 4.756, "c": 7.341}, "sites": [["Ag", "2a", 0, 0, 0], ["Zn", "4d", 0, 0.5, 0.25], ["B", "2b", 0, 0, 0.5], ["O", "8i", 0.1784, 0.1784, 0.3807]], "relaxed_in": "r²SCAN", "starting_structure": "a calculated one from the Alexandria database"}, "values": {"electron_mass_mₑ": 0.31, "electron_masses_by_direction_mₑ": {"in the ab plane": 0.31, "along c": 0.32}, "electron_density_of_states_mass_mₑ": 0.31, "effective_density_of_conduction_states_at_300_K_per_cm3": 4.3e+18, "conduction_bottom_at": "Γ", "distance_to_the_next_conduction_band_eV": 4.78, "hole_mass_mₑ": 1.6, "hole_masses_by_direction_mₑ": {"in the ab plane": 1.1, "along c": 7.4}, "hole_density_of_states_mass_mₑ": 5.1, "effective_density_of_valence_states_at_300_K_per_cm3": 2.9e+20, "valence_top_at": "near k = (0.59, 0, 0)", "distance_to_the_next_valence_band_eV": 1.03}, "ground_state": {"method": "r²SCAN", "program": "dft", "energy_above_hull_meV_per_atom": 45, "magnetic_order": "none"}, "notes_on_the_results": {"notes": ["The gap of these bands, 0.95 eV, is well under HSE06's with spin–orbit coupling, 2.10, so their edges may be other states than the real ones, or have other shapes."], "on_the_method": {"known_error": "These bands' gap is far from HSE06's, which our tests don't cover, and a light band's mass can then be off by a factor of two or more."}}, "run_times": {"this_property": ["r²SCAN single point with band energies, 7 runs (8 atoms, 7×7×7 k-mesh): from 5 s (bands at 1 k-point) to 16 s (bands at 320 k-points) on 4 vCPUs (AMD EPYC), summing to 68 s.", "BoltzTraP2, band interpolation and Boltzmann transport (8 atoms, 2 bands, 600 irreducible k-points): 33 s on 4 vCPUs (AMD EPYC).", "Together these used 6.7 vCPU-minutes."]}}